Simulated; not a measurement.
{"formula": "La6FeAu2", "space_group": "P2_1/c", "property": "Mössbauer parameters", "of": {"nucleus": "197Au"}, "method": {"name": "r²SCAN", "program": "dft", "known_error": "Those of linear gold(I) were 11 to 38% too small, and those of square-planar gold(III) up to 1.9 mm/s off, most of all where the measured one is near zero."}, "notes": ["Spin–orbit coupling is left out, which can move the gradients at and beside Au. In our tests it moved some heavy elements' by next to nothing, and Bi's in Bi₂Se₃ by over half.", "Where the asymmetry is near 1, the signs and Vzz's axis say little.", "The line was fitted to shifts from −1.47 to +2.45 mm/s, so one outside that range may be further off.", "The remaining notes are on the crystal's structure and ground state.", "r²SCAN puts the magnetic metals Cr, Fe and Co too low in energy beside many of their compounds, so one that has been made can seem unstable, most of all where that element is among its competing phases."], "structure": {"cell": {"a": 7.111, "b": 7.515, "c": 12.356, "beta": 121.66}, "sites": [["La", "4e", 0.1239, 0.028, 0.2491], ["La", "4e", 0.2489, 0.6977, 0.0649], ["La", "4e", 0.3459, 0.1884, 0.0531], ["Fe", "2a", 0, 0, 0], ["Au", "4e", 0.3092, 0.0911, 0.7661]], "relaxed_in": "r²SCAN", "starting_structure": "a calculated one from the Alexandria database"}, "values": {"sites": {"Au": {"isomer_shift_mm_per_s": null, "quadrupole_splitting_mm_per_s": 1.24, "Vzz_1e21_V_per_m2": 10.6, "asymmetry": 0.81, "Vzz_axis": "at 34° to its shortest bond (to La)"}}}, "ground_state": {"method": "r²SCAN", "program": "dft", "energy_above_hull_meV_per_atom": 100, "magnetic_order": "none"}, "notes_on_the_results": {"notes": ["The parameters are for atoms at rest. Velocities are for the γ ray of 77.3 keV. The splitting has the sign of eQVzz, for the ground level's tabulated quadrupole moment Q of +547 mb (Stone, IAEA, INDC(NDS)-0833, 2021).", "At Au the isomer shift comes out as +7.49 mm/s.", "By Löwdin's projections in the DFT code, Au's d orbitals hold 9.55 electrons, and dxy + dx²−y² − (dxz + dyz)/2 − dz² is 0.00, with z along the axis of Vzz. These counts move charge from anions to cations, so they compare only between sites with like neighbours, and to about 0.03 electron. A positive imbalance makes Vzz more positive, but uneven p orbitals, which aren't counted, often outweigh it.", "The isomer shift is against a source in Pt, from the density at the nucleus by a straight line that is fitted to the measured shifts of 12 sites. It misses those by nearly a fifth of their range, so the shift isn't given as a value."]}, "run_times": {"this_property": ["r²SCAN single point with electric field gradients (18 atoms, 350 k-points): 1.9 min on 16 vCPUs (Intel Xeon).", "r²SCAN single point with electric field gradients on a coarser k-mesh as a check (18 atoms, 168 k-points): 3.5 min on 4 vCPUs (Intel Xeon).", "r²SCAN single point (18 atoms, 168 k-points): 79 s on 16 vCPUs (Intel Xeon).", "Together these used 64 vCPU-minutes."]}}